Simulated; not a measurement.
{"formula": "Sr5As3H", "space_group": "P6_3/mcm", "property": "lattice thermal conductivity", "of": {"temperature_K": 600}, "method": {"name": "the phonons' Boltzmann equation by relaxation times, with three-phonon and isotope scattering, and wave-like tunnelling between branches, on forces from r²SCAN+rVV10", "program": "The DFT code and phono3py 4.13, with our own scripts for the force constants", "known_error": "In our tests near 300 K, some in PBEsol, crystals that were too anharmonic for this method or had imaginary modes came out at 0.3 to 4 times the measured value."}, "notes": ["Hydrogen's zero-point motion is large, and its effect on the force constants is left out. An element's sites are numbered in the order in which the structure lists them.", "Wavevectors q are in the reciprocal axes of the conventional cell."], "caution": "Some of these results are doubtful; see the notes after them.", "structure": {"cell": {"a": 8.932, "c": 7.053}, "sites": [["Sr", "4d", "1/3", "2/3", 0], ["Sr", "6g", 0.249, 0, 0.25], ["As", "6g", 0.6083, 0, 0.25], ["H", "2b", 0, 0, 0]], "relaxed_in": "r²SCAN+rVV10", "starting_structure": "a measured one from the Crystallography Open Database"}, "values": {"conductivity_W_per_m_K": null}, "ground_state": {"method": "r²SCAN+rVV10", "program": "dft", "energy_above_hull_meV_per_atom": 0, "magnetic_order": "none"}, "notes_on_the_results": {"notes": ["The conductivity isn't settled, since the fitted force constants give imaginary phonons, among them one of 9i cm⁻¹ at q = (1/6, 0, 0) (in the Brillouin zone of P6_3/mcm), moving the atoms mostly along c, with 88% of its kinetic energy on Sr (70% on Sr2 and 18% on Sr1) and 12% on As, which may be the fit's error or a real instability.", "With the imaginary modes simply left out, phono3py gives 0.65 W/(m K) at 600 K, as a mean over directions, with principal values from 0.62 to 0.67. That is by relaxation times and tunnelling, and without four-phonon scattering. It may be far off, and counts as no value. In our test in DFT, five real crystals with modes of up to 110i cm⁻¹ came out at 0.3 to 1.9 times their measured conductivities.", "Its harmonic spectrum, by frozen waves, leaves it unsettled whether any mode is imaginary. The lowest came out at 6i cm⁻¹ at q = (1/6, 0, 0).", "The remaining notes are on the crystal's structure and ground state.", "At its size, the gap in r²SCAN+rVV10 is typically 20 to 40% too narrow, by our tests, and can be under half the real one."]}, "run_times": {"this_property": ["Drawing of randomly displaced supercells: 1 s on 4 vCPUs (AMD EPYC).", "r²SCAN+rVV10 single point, 56 runs: from 10 s (54 atoms, 4 k-points) to 45 s (90 atoms, 2×2×2 k-mesh) on 16 vCPUs (AMD EPYC), summing to 18 min.", "r²SCAN DFPT permittivity and Born charges with their ground state (18 atoms, 80 k-points, further k-points of its own for the field's response): 72 s on 16 vCPUs (AMD EPYC).", "phono3py, harmonic phonons, after a fit of force constants to given forces (18 atoms, 441 q-points): 33 s on 16 vCPUs (AMD EPYC).", "phono3py, phonon Boltzmann transport by relaxation times with three-phonon scattering, after a fit of force constants to given forces (18 atoms, 441 q-points): 1.7 min on 16 vCPUs (AMD EPYC).", "Together these used 5.8 vCPU-hours."]}}